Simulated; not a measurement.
{"formula": "Mg3Sb2", "space_group": "P-3m1", "property": "the gap and the moments in HISS, a hybrid with two range separations", "method": {"name": "a middle-range hybrid, starting from the crystal as relaxed in r²SCAN+rVV10", "program": "dft", "run_in": "HISS", "in_general": "HISS has exact exchange only at middle range (Lucero et al., 2012). Spin–orbit coupling and zero-point motion are left out. Allowing for those, in our tests it usually beat HSE06 in main-group semiconductors above 1.5 eV (tetrahedral ones mostly within 0.3), copper and silver halides, and wide-gap ionic crystals, though there it stays too narrow. Narrower gaps were too wide, and transition-metal oxides' by up to 3 eV. The DFT code gives the levels and the moments, and our own scripts find the band edges among them.", "caveats": ["The authors of HISS fitted its three parameters partly to the band gaps of a small set of solids, and this crystal may have been among them."]}, "notes": ["The DFT code calculated the crystal as relaxed in r²SCAN+rVV10, with no atom moved, in HISS, which has exact exchange only at middle range, on PBE: at most 36%, where two electrons are 0.8 Å apart, and none where they meet or are far apart."], "values": {"band_gap_by_HISS_in_eV": 0.84, "excess_of_the_least_direct_gap_over_the_band_gap_by_HISS_in_eV": 1.26}, "structure": {"cell": {"a": 4.554, "c": 7.216}, "sites": [["Mg", "1a", 0, 0, 0], ["Mg", "2d", "1/3", "2/3", 0.3666], ["Sb", "2d", "1/3", "2/3", 0.7721]], "relaxed_in": "r²SCAN+rVV10", "starting_structure": "a measured one from the Crystallography Open Database"}, "notes_on_the_results": {"notes": ["Band gap (HISS): 0.84 eV, indirect, from Γ to K. The least direct gap is 2.10 eV, at Γ. r²SCAN+rVV10's own gap is 0.56 eV, and its least direct gap is 1.76 eV."]}, "run_times": {"this_calculation": ["HISS single point with band energies (5 atoms, 144 k-points, bands at 2 k-points): 26 s on 16 vCPUs (AMD EPYC)."]}}